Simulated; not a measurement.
{"formula": "La2O3", "space_group": "P-3m1", "property": "point defect", "of": {"defect": "F on O's site", "site": ["O", "1a", 0, 0, 0]}, "method": {"name": "HSE06 supercell at one k-point, with the atoms relaxed from where r²SCAN left them after a search in PBEsol, and corrected for its size, with r²SCAN's changes of energy in a larger supercell of 120 atoms", "program": "VASP 6.6.1, with our DFT code for the band gap and the permittivities, and pydefect 0.10.1 for the correction", "known_error": "Twenty donors' levels were 0.13 eV from measured ones on average, but the eight deeper than 0.1 eV were 0.3 off and the worst 1.2; those tests had no larger supercell and no relaxation in the hybrid."}, "notes": ["Only the nearest neighbours are listed, so longer bonds may be left out. An element's sites are numbered in the order in which the structure lists them.", "The remaining notes are on the crystal's structure and ground state.", "The gap in r²SCAN is typically 20 to 30% too narrow, by our tests."], "caution": "Some of these results are doubtful; see the notes after them.", "structure": {"cell": {"a": 3.935, "c": 6.126}, "sites": [["La", "2d", "1/3", "2/3", 0.2461], ["O", "1a", 0, 0, 0], ["O", "2d", "1/3", "2/3", 0.6461]], "relaxed_in": "r²SCAN", "starting_structure": "a calculated one from the Materials Project"}, "values": {"host_band_gap_eV": 5.28, "stable_charges": [1, 0], "further_charges_may_be_stable": true, "transition_levels": [{"charges": "+1/0", "above_valence_band_eV": null, "below_conduction_band_eV": null}]}, "ground_state": {"method": "r²SCAN", "program": "our DFT code", "energy_above_hull_meV_per_atom": 0, "magnetic_order": "none"}, "notes_on_the_results": {"notes": ["Charges from +1 to −1 were calculated, in a supercell of 60 atoms whose images lie 10.0 Å apart. There, at one mean-value k-point, away from Γ, VASP relaxed 17 defect structures with PBEsol, and then, with r²SCAN, the best at each charge that the defect held. A relaxation stops, often at its first step in the second functional, once it is predicted to gain under 4 meV more in the first or 8 meV in the second, and that gain is counted. One that runs out of steps may have up to 50 meV left. The size correction (after Kumagai and Oba) uses a static permittivity of 26 to 27 by axis. Each of two sites of O had its own search through the charges. The numbers here are for the site O1, on which the defect costs least in PBEsol at a charge of +1.", "VASP then relaxed the perfect cell and three of the defect's structures in HSE06, on the same lattice. The perfect cell's atoms moved by up to 0.01 Å, which gained 0.01 eV, and the defect's structures were given the same moves beforehand. The valence-band top is the perfect cell's highest level, moved by r²SCAN's step from its k-point to the true top. The gap of 5.28 eV is HSE06's by our DFT code on r²SCAN's structure, less the 0.01 eV by which relaxing narrowed it at the cell's k-point.", "A carrier that is widely spread in r²SCAN isn't shown to be localised in the hybrid. In so small a cell its exchange with itself and the size correction then make its level too deep, so that isn't settled.", "A charge of −1 isn't counted, since its last carriers may belong to the host, and stay near the defect only in so small a cell. But it may be a real state of the defect.", "With r²SCAN, VASP also relaxed the states that are stable or nearly so in a larger supercell, of 120 atoms whose images lie 13.6 Å apart, and corrected them likewise. That changed their energies by +0.04 eV at +1. HSE06 wasn't run in that cell, and its energies at those charges are given the same changes.", "As the Fermi level rises through the gap, the defect's charge seems to go from +1 to 0, then −1. (+1/0) isn't settled, and came out 4.85 eV above the valence-band top and 0.43 eV below the conduction-band bottom. (0/−1) isn't settled, and came out 4.96 eV above the valence-band top and 0.31 eV below the conduction-band bottom.", "Counting from the valence-band top, the study from r²SCAN's energies, in HSE06's gap of 5.29 eV on r²SCAN's structure, has (+1/0) not settled.", "At a charge of +1, it has 6 La at 2.82 Å and 6 O at 3.08 Å, where O had 6 La at 2.73 Å and 6 O at 3.14 Å. At a charge of 0, with one unpaired electron and 68% of the atoms' spin on six La, it has 6 La at 2.80 to 2.87 Å and 6 O at 3.03 to 3.08 Å, where O had 6 La at 2.73 Å and 6 O at 3.14 Å. At a charge of −1, it has 6 La at 2.78 to 2.89 Å and 6 O at 3.00 to 3.08 Å, where O had 6 La at 2.73 Å and 6 O at 3.14 Å.", "The defect's own relaxation in HSE06 gained 0.00 eV at +1, 0.01 eV at 0 and 0.01 eV at −1. At a charge of 0 the hybrid started from a structure that may spread the electron too far in so polar a crystal, so its level may be deeper.", "The following capture's numbers are only for information, and aren't settled, since its level isn't. At a charge of 0 the defect can capture a hole from the valence-band top, which frees 4.85 eV. The atoms then move, by 2.7 amu^½ Å in mass-weighted distance, and give 0.94 eV to phonons, so the emission peaks at 3.91 eV. Of that relaxation, 0.30 eV is the correction for the cell's size, mostly for the ions' polarisation beyond it. The motion and its forces are only those within the cell. By the forces that set off that motion, the phonons' mean energy is 52 meV, and so the Huang–Rhys factor is 18. That makes the band 0.52 eV wide at half its height in the cold, and 0.60 eV at 300 K. The two states' parabolas cross 4.1 eV up, which is the classical barrier to capture without light. Any error in HSE06's gap passes into these energies.", "Much of the conduction-band bottom lies on La, whose 4f levels r²SCAN misplaces, so the defect's levels are less sure than usual. At a charge of −1 the extra electrons spread widely from each of the search's usual starting structures that settled in PBEsol, whose conduction band lies too low. So four distorted starting structures were relaxed again at a k-point where that band lies 0.05 eV higher. None gave a settled structure with those electrons localised in the gap. A DX centre isn't ruled out.", "The levels on the other site are only for information, and are from r²SCAN's energies in the first supercell, counted from HSE06's valence-band top. On O2 it costs 0.21 eV more in mid-gap, and has (+1/−1) unsettled at 4.89 eV. So a lower state on another site may have been missed.", "HSE06 often makes so wide a gap too narrow, by a few tenths of an eV or, in the widest, by over 2 eV, so levels may lie further from one edge or both than is given, and one just inside the true gap may be missed."]}, "run_times": {"this_property": ["Our DFT code, r²SCAN single point (5 atoms, 144 k-points): 5 s on 4 vCPUs (AMD EPYC).", "Our DFT code, HSE06 single point with band energies (5 atoms, 75 k-points, bands at 7 k-points): 27 s on 16 vCPUs (AMD EPYC).", "Our DFT code, r²SCAN single point with band energies (5 atoms, 288 k-points, bands at 4 k-points): 5 s on 4 vCPUs (AMD EPYC).", "Our DFT code, r²SCAN DFPT Γ-point phonons, permittivity and Born charges with their ground state (5 atoms, 144 k-points, further k-points of its own for the field's response): 17 s on 4 vCPUs (AMD EPYC).", "pydefect, finite-size charge corrections, 31 runs: 2 to 3 s each on 4 vCPUs, summing to 68 s.", "Its runs, timed or not, include those on the perfect crystal, and the semilocal search for the defect's structures."]}}